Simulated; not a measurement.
{"formula": "La5Cu2Ga3Al15", "space_group": "I4mm", "property": "electric field gradients and quadrupole couplings", "method": {"name": "r²SCAN", "program": "dft", "known_error": "In our tests on 74 crystals, 83 quadrupole couplings of various elements lay typically 10% from the measured ones, and within 25% four times in five, though small ones can be far off."}, "caution": "Some of these results are doubtful; see the notes after them.", "values": {"sites": null}, "structure": {"cell": {"a": 4.294, "c": 54.851}, "sites": [["La", "2a", 0, 0, 0], ["La", "2a", 0, 0, 0.196], ["La", "2a", 0, 0, 0.3972], ["La", "2a", 0, 0, 0.5995], ["La", "2a", 0, 0, 0.7951], ["Cu", "2a", 0, 0, 0.0736], ["Cu", "2a", 0, 0, 0.6711], ["Ga", "2a", 0, 0, 0.2724], ["Ga", "2a", 0, 0, 0.4763], ["Ga", "2a", 0, 0, 0.8744], ["Al", "2a", 0, 0, 0.1179], ["Al", "2a", 0, 0, 0.3187], ["Al", "2a", 0, 0, 0.522], ["Al", "2a", 0, 0, 0.7154], ["Al", "2a", 0, 0, 0.9208], ["Al", "4b", 0, 0.5, 0.0509], ["Al", "4b", 0, 0.5, 0.1482], ["Al", "4b", 0, 0.5, 0.2448], ["Al", "4b", 0, 0.5, 0.3467], ["Al", "4b", 0, 0.5, 0.4489]], "relaxed_in": "r²SCAN", "starting_structure": "a guess, made by putting other elements into another crystal's structure, and relaxing or resizing it with learned potentials"}, "ground_state": {"method": "r²SCAN", "program": "dft", "energy_above_hull_meV_per_atom": 7, "magnetic_order": "none"}, "notes_on_the_results": {"notes": ["The gradients are for atoms at rest. Vzz is the tensor's principal value of largest size, in 10²¹ V/m², and η its asymmetry. C_Q is the size of eQVzz/h, for ⁶³Cu, which has spin 3/2 and Q = −220 mb (Stone, IAEA, INDC(NDS)-0833, 2021). A site's number counts its element's sites in the structure's order. None is given as a value, since a gradient at Cu didn't settle.", "The gradient at Cu1 didn't settle, since its Vzz of about +0.20 changes by 0.10 on a coarser mesh of k-points.", "At Cu2, Vzz = +0.58 along c (towards a neighbouring Al) and η = 0, so ⁶³Cu has C_Q = 3.09 MHz and its NQR line at 1.54 MHz. A coarser mesh of k-points changes it by 7%.", "By Löwdin's projections, Cu2's d orbitals hold 9.69 electrons, and dxy + dx²−y² − (dxz + dyz)/2 − dz² is 0.00, with z along the axis of Vzz. These counts move charge from anions to cations, so they compare only between sites with like neighbours, and to about 0.03 electron. A positive imbalance makes Vzz more positive, but uneven p orbitals, which aren't counted, often outweigh it.", "Vzz at other sites: La1 +4.30, La2 +6.17, La3 +4.61, La4 +6.15, La5 +3.66, Ga1 +1.66, Ga2 +0.33, Ga3 +1.45, Al1 −0.43, Al2 +0.54, Al3 +0.46, Al4 −0.29, Al5 +0.65, Al6 +1.60, Al7 +1.80 (with η = 0.93, so of unsure sign), Al8 −1.74, Al9 −1.41, Al10 −1.44. Vzz at Ga2 is unsure, since it changes much with the k-points.", "At another element's site that isn't called unsure, a coarser mesh of k-points may change the gradient by up to a quarter, or by 0.04 × 10²¹ V/m² where it is small."]}, "run_times": {"this_property": ["r²SCAN single point with electric field gradients, 2 runs (25 atoms): 22 s (121 k-points) and 30 s (225 k-points) on 16 vCPUs (AMD EPYC).", "r²SCAN single point (25 atoms, 169 k-points): 36 s on 16 vCPUs (AMD EPYC).", "Together these used 23 vCPU-minutes."]}}